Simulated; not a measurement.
{"material": "amorphous Sn₄₄In₂₃Zn₂₂Ga₁₁ oxide", "family": "amorphous oxide semiconductors", "design": {"base": "Sn", "second": "Ga", "second_percent": 11, "third": "Zn", "third_percent": 22, "fourth": "In", "fourth_percent": 23}, "nominal_atomic_percent": {"Ga": 4.21, "In": 8.81, "O": 61.69, "Sn": 16.86, "Zn": 8.43}, "method": "One cell of this glass, which learned potentials quenched from the melt and DFT then relaxed. One cell's values scatter about the glass's. Springs kept the hot anions from pairing. So fast a quench leaves more disorder than a real glass has, and the composition may really crystallise or unmix. VASP then calculated the cells in r²SCAN+rVV10 at one k-point, without spin. A cell counts as relaxed if no force is over 0.15 eV/Å. A learned potential proposes how the ions follow a strain or a field, and directions in which it slides are pinned. That can leave one cell's modulus a fifth too high. The moduli are Voigt's averages, an upper bound. Neighbours are counted within 1.32 times the cation's usual distance to its three nearest anions, and their means are over the cations. The mean bond length averages each kind of bond's median. The formation energy is from the elements' crystals and molecules, whose runs had their own cutoff and k-meshes, with no correction. The electrons' responses are plain r²SCAN's. ε∞ is from our DFT code, by perturbation theory on a 3×3×3 mesh, with the cells as VASP had relaxed them. The ions' part of κ is VASP's, with Born charges from a finite field at one k-point. The spectrum is VASP's, of independent electrons on a 3×3×3 mesh, with the empty bands raised by HSE06's shift. Tauc's line is fitted where α is 30,000 to 200,000 per cm, and no gap is given where it ends well below the cells' lowest transitions. The index is at 633 nm, from our DFT code's ε∞, with that spectrum's dispersion.", "check_against_measurements": {"summary": "Against measurements on dense films and bulk glasses of oxides and oxynitrides, this method's mean error, and its root-mean-square error in a change, were: density 1% low and 5% (45 cases); Young's modulus 18% low and 21% (29 cases); index 1% high and 3% (34 cases); dielectric constant κ 3% low and 37% (76 cases); Tauc gap 13% low and 23% (31 cases, and 1 with no value). Over amorphous materials of all sorts, they were 1% high and 2% for 50 bond lengths, and 1% high and 13% for 53 coordination numbers. No formation energy or thermal conductivity was compared. Those cases had ε∞ from VASP's finite field at one k-point, so the index and κ with our DFT code's ε∞ haven't been compared with measurements.", "properties": {"density": {"bar": "met", "least_change_taken_as_resolved": "12%"}, "Young's modulus": {"bar": "missed, with an error in a change of 21% (23% among films), against a bar of 11% and 64% for predicting no change", "least_change_taken_as_resolved": "26%"}, "refractive index": {"bar": "missed, with an error in a change of 4.1% among films, against a bar of 3.5% and 19% for predicting no change", "least_change_taken_as_resolved": "7%"}, "dielectric constant κ": {"bar": "missed, with an error in a change of 37% (45% among films), against a bar of 15% and 90% for predicting no change", "least_change_taken_as_resolved": "57%"}, "mean bond length": {"bar": "missed, with an error in a change of 2.7% among films, against a bar of 2% and 22% for predicting no change", "least_change_taken_as_resolved": "4%"}, "mean coordination number": {"bar": "missed, with an error in a change of 13% (15% among films), against a bar of 10% and 69% for predicting no change", "least_change_taken_as_resolved": "17%"}}}, "atoms_in_the_cell": {"Ga": 5, "In": 9, "O": 63, "Sn": 17, "Zn": 8}, "density_g_per_cm3": 6.549, "youngs_modulus_gpa": 124.332, "mean_coordination": 5.487, "mean_bond_length_angstrom": 2.067, "formation_energy_ev_per_atom": -1.779, "static_dielectric_constant": 17.324, "refractive_index": 2.138, "bulk_modulus_gpa": 117.217, "shear_modulus_gpa": 46.981, "electronic_dielectric_constant": 4.342, "hse06_gap_between_levels_at_gamma_ev": 2.238, "failures": [], "structure_from_the_learned_potential": {"cubic_cell_side_angstrom": 10.788, "positions_angstrom": {"Ga": [[8.631, 9.694, 2.898], [6.923, 0.55, 0.276], [9.773, 3.347, 10.379], [9.55, 1.307, 1.821], [4.392, 2.978, 0.087]], "In": [[5.39, 4.015, 5.213], [9.391, 2.52, 7.128], [3.78, 10.739, 9.65], [8.577, 5.082, 4.415], [1.202, 4.325, 4.535], [6.994, 3.801, 1.797], [1.929, 2.97, 8.786], [10.666, 7.697, 4.366], [3.577, 5.869, 1.507]], "O": [[4.01, 10.001, 5.272], [9.213, 8.034, 2.653], [5.376, 3.659, 3.131], [10.124, 4.171, 5.983], [2.58, 3.61, 10.6], [0.69, 1.234, 1.054], [9.784, 4.675, 9.049], [0.13, 9.516, 5.565], [0.891, 2.462, 3.541], [2.967, 9.486, 0.482], [4.425, 7.36, 0.132], [3.463, 1.958, 1.429], [0.055, 3.995, 0.965], [9.919, 1.326, 5.458], [8.242, 8.778, 10.505], [9.822, 6.727, 0.311], [2.869, 9.182, 8.284], [1.839, 0.835, 6.286], [6.563, 8.218, 2.13], [8.34, 8.74, 7.645], [3.421, 2.015, 4.264], [3.274, 4.644, 5.37], [4.942, 2.575, 6.72], [5.99, 1.24, 4.48], [8.367, 5.957, 7.533], [4.987, 10.412, 2.692], [10.406, 10.186, 8.357], [6.056, 8.517, 5.586], [10.678, 2.31, 8.831], [5.017, 4.712, 0.419], [6.393, 5.924, 5.187], [1.515, 4.561, 7.613], [7.547, 3.46, 5.244], [4.144, 7.485, 2.865], [5.776, 7.888, 8.16], [1.914, 6.486, 0.354], [2.027, 0.938, 9.221], [6.002, 2.003, 1.069], [7.739, 3.017, 8.28], [10.187, 0.001, 2.995], [0.925, 6.284, 5.788], [3.361, 6.469, 8.55], [7.06, 6.419, 10.261], [8.541, 2.511, 2.869], [4.868, 0.048, 7.582], [7.963, 0.093, 1.692], [4.711, 1.949, 9.388], [8.928, 7.004, 5.272], [9.254, 1.541, 10.773], [2.009, 10.154, 3.393], [0.296, 7.311, 8.343], [0.267, 9.457, 10.78], [1.187, 7.638, 2.747], [7.534, 5.7, 2.543], [5.56, 10.013, 10.649], [8.074, 3.961, 0.076], [7.77, 0.997, 6.674], [3.33, 7.606, 5.816], [10.446, 5.457, 3.435], [7.266, 0.439, 9.263], [7.984, 10.235, 4.524], [5.842, 4.894, 8.295], [2.128, 4.721, 2.515]], "Sn": [[8.039, 7.211, 1.139], [9.881, 8.39, 9.466], [4.748, 8.935, 1.388], [10.453, 5.646, 7.384], [5.148, 6.268, 9.475], [6.283, 1.642, 7.996], [3.819, 1.084, 5.927], [0.772, 0.536, 4.456], [4.445, 8.866, 6.916], [7.707, 4.85, 9.091], [7.977, 1.557, 4.635], [2.736, 5.955, 6.743], [1.668, 2.886, 1.624], [0.156, 0.545, 9.968], [0.438, 6.005, 1.593], [4.802, 1.654, 2.871], [7.361, 7.335, 6.514]], "Zn": [[5.984, 6.985, 3.618], [9.115, 10.148, 6.483], [6.964, 9.275, 9.087], [2.961, 8.61, 4.075], [2.452, 7.844, 9.866], [1.311, 9.466, 1.7], [5.961, 10.01, 4.353], [1.276, 9.908, 7.259]]}}, "structure_relaxed_by_dft": {"cubic_cell_side_angstrom": 10.773, "positions_angstrom": {"Ga": [[8.605, 9.667, 2.897], [6.932, 0.556, 0.271], [9.758, 3.339, 10.366], [9.536, 1.32, 1.834], [4.385, 2.968, 0.072]], "In": [[5.388, 4.022, 5.219], [9.388, 2.527, 7.125], [3.771, 10.699, 9.644], [8.577, 5.066, 4.405], [1.2, 4.304, 4.516], [6.96, 3.821, 1.784], [1.951, 2.923, 8.729], [10.661, 7.703, 4.368], [3.566, 5.871, 1.505]], "O": [[3.982, 9.981, 5.266], [9.243, 8.023, 2.623], [5.359, 3.66, 3.137], [10.124, 4.174, 5.972], [2.564, 3.583, 10.558], [0.682, 1.23, 1.043], [9.779, 4.665, 9.025], [0.137, 9.513, 5.571], [0.873, 2.449, 3.515], [2.964, 9.475, 0.496], [4.429, 7.347, 0.145], [3.455, 1.94, 1.418], [0.054, 3.986, 0.97], [9.904, 1.341, 5.45], [8.222, 8.794, 10.511], [9.794, 6.699, 0.296], [2.859, 9.156, 8.261], [1.835, 0.877, 6.292], [6.58, 8.243, 2.148], [8.345, 8.706, 7.659], [3.391, 1.995, 4.237], [3.261, 4.615, 5.356], [4.92, 2.583, 6.715], [5.969, 1.244, 4.482], [8.376, 5.953, 7.514], [4.974, 10.404, 2.695], [10.376, 10.184, 8.336], [6.061, 8.52, 5.585], [10.671, 2.306, 8.829], [5.013, 4.705, 0.415], [6.372, 5.922, 5.206], [1.524, 4.545, 7.604], [7.538, 3.461, 5.251], [4.158, 7.466, 2.866], [5.768, 7.869, 8.149], [1.904, 6.469, 0.343], [2.019, 0.9, 9.2], [5.994, 2.013, 1.058], [7.727, 3.013, 8.273], [10.168, 10.772, 2.998], [0.926, 6.31, 5.803], [3.361, 6.445, 8.537], [7.059, 6.425, 10.235], [8.521, 2.54, 2.874], [4.872, 0.035, 7.571], [7.924, 0.118, 1.731], [4.698, 1.931, 9.363], [8.902, 7.009, 5.232], [9.213, 1.527, 10.762], [1.992, 10.129, 3.395], [0.318, 7.301, 8.372], [0.266, 9.432, 10.752], [1.213, 7.614, 2.752], [7.513, 5.708, 2.545], [5.557, 9.999, 10.638], [8.055, 3.964, 0.075], [7.746, 0.993, 6.662], [3.366, 7.566, 5.796], [10.439, 5.443, 3.433], [7.264, 0.431, 9.239], [7.977, 10.219, 4.536], [5.835, 4.886, 8.277], [2.139, 4.701, 2.509]], "Sn": [[8.027, 7.207, 1.138], [9.84, 8.391, 9.435], [4.744, 8.923, 1.393], [10.464, 5.639, 7.385], [5.143, 6.262, 9.466], [6.272, 1.638, 7.981], [3.819, 1.084, 5.907], [0.77, 0.543, 4.451], [4.443, 8.85, 6.9], [7.703, 4.851, 9.071], [7.963, 1.558, 4.632], [2.742, 5.937, 6.727], [1.671, 2.879, 1.61], [0.144, 0.541, 9.954], [0.427, 5.999, 1.587], [4.796, 1.656, 2.859], [7.357, 7.324, 6.5]], "Zn": [[5.986, 6.983, 3.622], [9.1, 10.14, 6.488], [6.931, 9.259, 9.079], [2.943, 8.571, 4.067], [2.383, 7.809, 9.804], [1.308, 9.446, 1.693], [5.957, 9.992, 4.342], [1.281, 9.915, 7.252]]}}, "run_times": ["r²SCAN response to a field in our DFT code, 4 runs (99 to 102 atoms): 28 to 30 s each on one H100."]}